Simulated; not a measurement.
{"property": "binding energies and charge levels of a defect pair", "host": "wurtzite GaN", "formula": "GaN", "space_group": "P6_3mc", "defect": "Mn on a site of Ga next to Zn on a site of Ga", "symbol": "Mn_Ga–Zn_Ga", "method": "The defects' values and the gaps are calculated by DFT, and not measured. The main ones are the hybrid HSE06's, with r²SCAN's beside them where those were obtained. The program is the DFT code, a plane-wave PAW code, at 420 eV, with one mean-value k-point in each supercell. In every functional the cell is held at r²SCAN's lattice, and the host's sites and the distances between them are r²SCAN's. At each charge r²SCAN relaxed many starts in the small cell (sites, bonds made or broken, spins and random moves), and the best of those in the main cell. HSE06 then relaxed the best few at the charges that might be stable, with further starts where a carrier might settle on one atom. Charged cells have Kumagai and Oba's correction (Phys. Rev. B 89, 195205), by our own code, with the static permittivity. Band edges are the perfect crystal's in the same functional, a hybrid's from a coarse mesh plus r²SCAN's change to a fine one, and they aren't shifted to the measured gap. As a check of the size, r²SCAN's lowest structures were relaxed again in the large cell. There is no spin–orbit coupling, dispersion term or vibrational energy. Each run's spin is collinear and fixed. Open shells with no net spin were tried only on dangling bonds in a covalent crystal, or where some moments had turned over by themselves. Holes on separate anions were mostly tried only with parallel spins, so their net spin is undecided.", "known_error": "Against 60 measured levels of pairs, most of them in Si and none a deep one in an oxide, this method's HSE06 missed by 0.09 eV on average and by at most 0.42, so close levels or spins may be in the wrong order, and 14 of the 60 came out metastable or at or beyond a band's edge. Against 18 measured binding energies HSE06 missed by 0.21 eV on average and by at most 0.74, nearly always binding too strongly. Other functionals' values weren't checked against measurements. Levels in wide-gap oxides and nitrides are probably less sure, since they move with the share of exact exchange. The large cell moved about 95% of r²SCAN's levels and bindings by 0.09 eV or less, though it tends to move a layered host's further. Searching 61 defects again, with three times the random moves, found a lower state in HSE06 for 5 of them, by 0.2 to 0.5 eV, and at 7 of 183 stable charges.", "definitions": "The two parts are nearest neighbours of their kinds of site, and an interstitial lies beside its partner or on an atom beside it. A binding energy is the separate parts' energy less the pair's, so it's positive where they attract. At a fixed charge the parts share it in the cheapest way that their counted states allow, which may leave a hole (h⁺) or an electron (e⁻) to the crystal. At a given Fermi level each has its own stable charge, and electrons come and go at that level. A neutral defect is the lowest of its neutral state and its charged ones with their carriers given to the crystal, at the band's edge or self-trapped. Each charge has the lowest sites, shape and spin that were found for it, so a level may join states on unlike sites. Levels are thermodynamic. Stable charges, structures and unlabelled values are HSE06's. A level at or just beyond an edge is of a localised state, and may lie inside the real gap, above all where HSE06's is too narrow. Another functional's values are for the same charges, from its own valence band, and may lie outside its own gap. They're left out where no such state was obtained in it, or its lowest isn't counted. A state isn't counted if a carrier has over 30% of its weight spread on the far half of the atoms, so shallow, hydrogen-like levels are missing, and such a donor or acceptor shows as charged across the gap. Nor is one in which the host breaks down at an extreme charge, by joining its anions with more holes than the parts bring or by further atoms leaving their sites, though most that have a milder charge's shape do count, as do most pairs with v_O at +2. Such states weren't searched in full. A state's energy is its cell's less the perfect cell's, with its electrons exchanged at the valence band's top and no reservoir for its atoms. Its nearest atoms are in Å from its middle. An atom's moment is the spin in its share of the cell, which can be a neighbour's dangling bond's. A small v is a vacancy.", "notes_with_values_in_HSE06_unless_they_name_another_method": [], "band_gap_eV": {"HSE06": 3.2, "r2SCAN": 2.35}, "binding_energies": {"at_fixed_charge": [{"reaction": "Mn_Ga(+2) + Zn_Ga(-1) → Mn_Ga–Zn_Ga(+1)", "binding_eV": {"HSE06": 1.08, "r2SCAN": 1.06, "r2SCAN_in_the_large_cell": 1.06}}, {"reaction": "Mn_Ga(+1) + Zn_Ga(-1) → Mn_Ga–Zn_Ga(0)", "binding_eV": {"HSE06": 0.65, "r2SCAN": 0.63, "r2SCAN_in_the_large_cell": 0.63}}, {"reaction": "Mn_Ga(0) + Zn_Ga(-1) → Mn_Ga–Zn_Ga(-1)", "binding_eV": {"HSE06": 0.19, "r2SCAN": 0.19, "r2SCAN_in_the_large_cell": 0.19}}, {"reaction": "Mn_Ga(-1) + Zn_Ga(-1) → Mn_Ga–Zn_Ga(-2)", "binding_eV": {"HSE06": -0.49, "r2SCAN": -0.48, "r2SCAN_in_the_large_cell": -0.47}}], "by_fermi_level_in_HSE06": [{"fermi_level": "the valence band's top", "reaction": "Mn_Ga(+2) + Zn_Ga(0) + e⁻ → Mn_Ga–Zn_Ga(+1)", "binding_eV": {"HSE06": 0.74}}, {"fermi_level": "mid-gap", "reaction": "Mn_Ga(0) + Zn_Ga(-1) → Mn_Ga–Zn_Ga(-1)", "binding_eV": {"HSE06": 0.19}}, {"fermi_level": "the conduction band's bottom", "reaction": "Mn_Ga(-1) + Zn_Ga(-1) → Mn_Ga–Zn_Ga(-2)", "binding_eV": {"HSE06": -0.49}}], "between_neutral_defects_in_HSE06": {"binding_eV": {"HSE06": 1.18}, "with_their_carriers_in_the_crystal": []}}, "stable_charges_in_HSE06": [1, 0, -1, -2], "charge_transition_levels": [{"transition": "(+1/0)", "above_valence_band_eV": {"HSE06": 0.87, "r2SCAN": 0.82, "r2SCAN_in_the_large_cell": 0.83}, "below_conduction_band_in_HSE06_eV": 2.33}, {"transition": "(0/-1)", "above_valence_band_eV": {"HSE06": 1.32, "r2SCAN": 1.25, "r2SCAN_in_the_large_cell": 1.24}, "below_conduction_band_in_HSE06_eV": 1.88}, {"transition": "(-1/-2)", "above_valence_band_eV": {"HSE06": 2.29, "r2SCAN": 2.09, "r2SCAN_in_the_large_cell": 2.08}, "below_conduction_band_in_HSE06_eV": 0.91}], "parts_alone": {"Mn_Ga": {"stable_charges_in_HSE06": [2, 1, 0, -1], "charge_transition_levels": [{"transition": "(+2/+1)", "above_valence_band_eV": {"HSE06": 0.44, "r2SCAN": 0.38, "r2SCAN_in_the_large_cell": 0.4}, "below_conduction_band_in_HSE06_eV": 2.76}, {"transition": "(+1/0)", "above_valence_band_eV": {"HSE06": 0.86, "r2SCAN": 0.81, "r2SCAN_in_the_large_cell": 0.8}, "below_conduction_band_in_HSE06_eV": 2.34}, {"transition": "(0/-1)", "above_valence_band_eV": {"HSE06": 1.6, "r2SCAN": 1.42, "r2SCAN_in_the_large_cell": 1.41}, "below_conduction_band_in_HSE06_eV": 1.6}]}, "Zn_Ga": {"stable_charges_in_HSE06": [0, -1], "charge_transition_levels": [{"transition": "(0/-1)", "above_valence_band_eV": {"HSE06": 0.34, "r2SCAN": 0.2, "r2SCAN_in_the_large_cell": 0.19}, "below_conduction_band_in_HSE06_eV": 2.86}]}}, "states": [{"method": "HSE06", "charge": 3, "stable_for_fermi_levels_eV": null, "net_spin_μB": 0, "structure": "One Mn lies on a 4-fold site of Ga, with 4 N at 1.63 to 1.76 Å. One Zn lies on a 4-fold site of Ga, with 4 N at 1.95 to 2.39 Å. Those two atoms are 3.38 Å apart.", "energy_eV": {"HSE06": 354.622}, "of_which_Kumagai_Oba_correction_eV": 1.343}, {"method": "HSE06", "charge": 1, "stable_for_fermi_levels_eV": [0.0, 0.87], "net_spin_μB": 2, "structure": "One Mn lies on a 4-fold site of Ga, with 4 N at 1.75 to 1.83 Å. One Zn lies on a 4-fold site of Ga, with 4 N at 1.99 to 2.18 Å. Those two atoms are 3.23 Å apart. Its largest moments, in μB, are 2.16 on Mn.", "energy_eV": {"HSE06": 352.657}, "of_which_Kumagai_Oba_correction_eV": 0.157, "nearest_atoms": ["Mn 0.00 -0.96 -1.30", "Zn 0.00 0.96 1.30", "N 0.00 -1.04 0.44", "N 0.00 0.76 -1.90", "N 1.49 -1.82 -1.91", "N -1.49 -1.82 -1.91", "N 1.66 1.83 0.63", "N -1.66 1.83 0.63", "N 0.00 0.88 3.30"], "next_state_found": {"method": "HSE06", "higher_by_eV": {"HSE06": 0.97}, "net_spin_μB": 4, "structure": "One Mn lies on a 4-fold site of Ga, with 4 N at 1.84 to 1.97 Å. One Zn lies on a 4-fold site of Ga, with 4 N at 1.97 to 2.13 Å. Those two atoms are 3.16 Å apart. Its largest moments, in μB, are 3.05 on Mn, 0.46 on N, 0.10 on N and 0.10 on N."}}, {"method": "HSE06", "charge": 0, "stable_for_fermi_levels_eV": [0.87, 1.32], "net_spin_μB": 3, "structure": "One Zn lies on a 4-fold site of Ga, with 4 N at 2.00 to 2.13 Å. One Mn lies on a 4-fold site of Ga, with 4 N at 1.80 to 1.94 Å. Those two atoms are 3.20 Å apart. Its largest moments, in μB, are 3.05 on Mn and -0.11 on N.", "energy_eV": {"HSE06": 353.524}, "of_which_Kumagai_Oba_correction_eV": 0, "nearest_atoms": ["Zn -0.81 -0.47 1.30", "Mn 0.81 0.47 -1.30", "N 0.90 0.53 0.51", "N -0.72 -0.42 -1.91", "N 2.38 -0.49 -1.91", "N 0.77 2.31 -1.91", "N -2.43 0.51 0.63", "N -0.77 -2.36 0.63", "N -0.77 -0.44 3.30"], "next_state_found": {"method": "HSE06", "higher_by_eV": {"HSE06": 1.08}, "net_spin_μB": 5, "structure": "One Zn lies on a 4-fold site of Ga, with 4 N at 1.97 to 2.20 Å. One Mn lies on a 4-fold site of Ga, with 4 N at 1.89 to 2.02 Å. Those two atoms are 3.13 Å apart. Its largest moments, in μB, are 3.78 on Mn and 0.59 on N."}}, {"method": "HSE06", "charge": -1, "stable_for_fermi_levels_eV": [1.32, 2.29], "net_spin_μB": 4, "structure": "One Zn lies on a 4-fold site of Ga, with 4 N at 2.02 to 2.09 Å. One Mn lies on a 4-fold site of Ga, with 4 N at 1.88 to 2.01 Å. Those two atoms are 3.11 Å apart. Its largest moments, in μB, are 3.79 on Mn.", "energy_eV": {"HSE06": 354.846}, "of_which_Kumagai_Oba_correction_eV": 0.16, "nearest_atoms": ["Zn -0.78 -0.45 1.27", "Mn 0.78 0.45 -1.27", "N 0.94 0.54 0.61", "N -0.84 -0.48 -1.99", "N 2.42 -0.50 -1.92", "N 0.78 2.35 -1.92", "N -0.78 -2.36 0.61", "N -2.43 0.50 0.61", "N -0.78 -0.45 3.30"]}, {"method": "HSE06", "charge": -2, "stable_for_fermi_levels_eV": [2.29, 3.2], "net_spin_μB": 5, "structure": "One Zn lies on a 4-fold site of Ga, with 4 N at 1.98 to 2.04 Å. One Mn lies on a 4-fold site of Ga, with 4 N at 2.03 to 2.10 Å. Those two atoms are 3.15 Å apart. Its largest moments, in μB, are 4.53 on Mn.", "energy_eV": {"HSE06": 357.131}, "of_which_Kumagai_Oba_correction_eV": 0.654, "nearest_atoms": ["Zn 0.00 -0.92 -1.28", "Mn 0.00 0.92 1.28", "N 0.00 -1.03 0.70", "N 0.00 1.00 -1.96", "N -1.66 -1.87 -1.97", "N 1.66 -1.87 -1.97", "N 1.70 1.90 0.61", "N -1.70 1.90 0.61", "N 0.00 0.92 3.37"]}], "search": {"charges_tried": [-3, -2, -1, 0, 1, 2, 3], "r2SCAN_relaxations_in_the_small_cell": 358, "r2SCAN_relaxations_in_the_main_cell": 21, "HSE06_relaxations": 16}, "host_crystal": {"lattice": "relaxed in r²SCAN", "primitive_cell_Å": ["3.1830 0.0000 0.0000", "-1.5915 2.7566 0.0000", "0.0000 0.0000 5.1833"], "atoms_Å": ["Ga 0.0000 1.8377 0.0001", "Ga 1.5915 0.9189 2.5917", "N 0.0000 1.8377 1.9530", "N 1.5915 0.9189 4.5447"], "static_permittivity_in_r2SCAN_xx_yy_zz": [9.6, 9.6, 10.6], "supercells": {"small": {"atoms": 72, "nearest_image_Å": 9.9}, "main": {"atoms": 156, "nearest_image_Å": 12.6, "matrix": [[3, -1, 1], [-2, -3, 2], [1, -2, -2]], "k_point": [0.23, 0.27, 0.25]}, "large": {"atoms": 312, "nearest_image_Å": 16.4}}}, "run_times": ["search of many r²SCAN relaxations, four at a time, in the small cell, 10 runs (72 atoms): 610 to 2,180 s each on 16 vCPUs (AMD EPYC, Intel Xeon).", "r²SCAN relaxation, in the main cell, 26 runs: 49 to 894 s each on 8 vCPUs (AMD EPYC, Intel Xeon).", "HSE06 band edges, in the primitive cell (4 atoms): 11 s on 32 vCPUs (AMD EPYC).", "r²SCAN band edges, in the primitive cell, 2 runs (4 atoms): 6 to 9 s each on 32 vCPUs (AMD EPYC).", "HSE06 relaxation, in the main cell, 17 runs: 6 to 38 s each on one H100.", "r²SCAN relaxation, in the large cell: 58 s on 32 vCPUs (AMD EPYC).", "r²SCAN relaxation, in the large cell, 4 runs: 9 to 10 s each on one H100."]}